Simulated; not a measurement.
{"formula": "Sc5MgGa3", "space_group": "P6_3/mcm", "property": "Bader charges", "method": {"name": "r²SCAN, with Bader's analysis of the density", "program": "our DFT code", "known_error": "In our tests on over 100 crystals, our DFT code's and VASP's mean charges of an element differed by 0.01 e in the median, and by about 0.3 e at most, in perchlorates, where our DFT code's match a calculation with all the electrons."}, "notes": ["Sites are numbered by element in the order of the structure's list, and are given only where an element's atoms differ by 0.05 e or more.", "A Bader charge is not an oxidation state: in a salt it's usually smaller, and in an alloy it also counts how the atoms share the space.", "Our own script averages the atoms' charges, and gives any maximum of the density on a bond between two like atoms of a non-metal or metalloid to those atoms.", "Electrons between the atoms, as in an electride, count as an atom's unless the density has a maximum there."], "caution": "Some of these results are doubtful; see the notes after them.", "values": {"mean_charges_e": {"Sc": 1.28, "Mg": null, "Ga": -2.51}, "charges_of_unlike_sites_e": {"Sc1": 1.24, "Sc2": 1.31}, "mean_basin_volumes_Å3": {"Sc": 13.4, "Mg": 8.5, "Ga": 34.5}, "electrons_outside_the_atoms_per_formula_unit": null}, "structure": {"cell": {"a": 8.32, "c": 6.015}, "sites": [["Sc", "4d", "1/3", "2/3", 0], ["Sc", "6g", 0.3177, 0, 0.25], ["Mg", "2b", 0, 0, 0], ["Ga", "6g", 0.6516, 0, 0.25]], "relaxed_in": "r²SCAN", "starting_structure": "a calculated one from the Open Quantum Materials Database"}, "ground_state": {"method": "r²SCAN", "program": "our DFT code", "energy_above_hull_meV_per_atom": 7, "magnetic_order": "antiferromagnetic", "kind_of_order_is_decided_in_this_method": false}, "notes_on_the_results": {"notes": ["The density has maxima away from the nuclei, whose 0.16 electrons per formula unit belong to no atom.", "Some are so faint that a small change of the density could remove them. Mg has +1.28 e with them and about +1.12 without, so its charge is not settled.", "The remaining notes are on the crystal's structure and ground state.", "The magnetic order is undecided, since the lowest states are too close to rank with confidence. DFT often gives a metal weak moments that the real one lacks, so this one's may not be real.", "In its magnetic order, a distortion strains the crystal by up to 0.3% and shifts atoms by up to 0.02 Å, which is averaged out in the structure that is given."]}, "run_times": {"this_property": ["Our DFT code, r²SCAN single point with Bader charges (36 atoms, 144 k-points, spin-polarised): 3.0 min on 16 vCPUs (AMD EPYC)."]}}